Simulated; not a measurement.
{"property": "capture of carriers at a defect's level", "host": "monoclinic HfO₂", "formula": "HfO2", "space_group": "P2_1/c", "defect": "In on a site of Hf next to an interstitial Cu", "symbol": "In_Hf–Cu_i", "level": "(0/-1)", "method": "Every value is calculated by DFT, and not measured, in our plane-wave PAW DFT code. Each is under its method's name: the screened hybrid HSE06; DD-r²SCAN, which is r²SCAN with a share of 1/ε∞ = 0.22 of unscreened exact exchange; the middle-range hybrid HISS; or plain r²SCAN, whose gap is too narrow. The cell has 144 sites, on r²SCAN's lattice, with one mean-value k-point and smooth cutoffs centred on 510 eV (HSE06 and HISS) and 540 eV (DD-r²SCAN and r²SCAN). Each charge's start came from a search of many sites, shapes and spins in r²SCAN and HSE06, on an earlier build. HSE06 relaxed those starts. To find two states that a downhill path joins, one charge's structure is then given the other charge and relaxed. Each method relaxed both states at those spins, and followed each along the line through the minima, with closed shells kept unpolarised. Lower electronic states were searched for at both minima's structures, and not at the other points. The points take a looser SCF tolerance than the default, which moved a test's energy by under 0.2 meV. Where the carrier leaves its orbital on the defect, the difference of the two curves is extended as a straight line. Levels have Kumagai and Oba's correction (Phys. Rev. B 89, 195205), and count from that method's own band edges. The ions beyond the cell are added, as a second vibration that a point charge displaces, to the relaxation energies, Huang–Rhys factors, light, barriers and cross-sections. Cross-sections follow Alkauskas, Yan and Van de Walle (Phys. Rev. B 90, 075202), on each method's anharmonic curves. All take HSE06's electron–phonon coupling with the bands within 26 meV of the edge, uncorrected for the cell's charge, and a point charge's Sommerfeld factor at HSE06's harmonic mean mass. That analysis is by our own code. There is no spin–orbit coupling, dispersion term, vibrational entropy or narrowing of the gap by vibrations.", "lab_check": {"result": "This kind missed most of the marks that were set before it was compared with measurements. Only its levels passed. The figures are HSE06's, mostly for Si, Ge and GaN, and no gate oxide or silicon nitride was checked.", "levels": "Passed in HSE06 and DD-r²SCAN, and missed in the other two. 55 of 57 were found, and missed by 0.13 eV on average (10% of the gap), and by up to 0.67. DD-r²SCAN's missed by 0.13, HISS's by 0.18 and r²SCAN's by 0.28. Differences within a host missed by 0.14 eV, which is 90% of their mean size, though those over 0.2 eV had the right sign in 93% of pairs. The only three in oxides (Ga₂O₃ and ZnO) were all about 0.4 eV too shallow (34 to 71% of their depth). HSE06's gaps of GaN and AlN are 8% too narrow, and the other hybrids' 5 to 16% too wide. Oxides' gaps may be further off.", "relaxation_energies": "Missed. 20 were too large by 0.17 eV on average (53% of the measured mean), as an offset and not a factor, and the other hybrids' were larger still. In GaN about 0.07 eV of that comes from how the measured ones are defined. Changes within a host were good to 28%, and those over 0.1 eV had the right sign in 96% of pairs. Ten phonon energies were 37% too low, largely as they leave out the ions beyond the cell.", "light": "Missed. All 16 energies were too low, by 0.45 eV on average (17%; DD-r²SCAN's missed by 12% and HISS's by 11%) and by up to 1.3 in ZnO, though changes over 0.2 eV within a host all had the right sign. Ten widths in GaN were within 11% on average, but their order was unreliable.", "cross_sections": "Missed badly. 30 of 44 got a value. The 16 that release under three times their relaxation energy were off by a median factor of 10, and by up to 10⁵. The other 14 were off by a median factor of about 6,000, and by up to 10¹⁰ or more, nearly all too low, as were all 7 at attractive centres.", "barriers": "Missed. The cross-sections' own had a value for only 11, which missed by 0.02 eV on average, or as much as their size. Of the 16 classical barriers on the curves, 8 were under 0.1 eV, and the rest were 0.12 to 2.3 eV. So a high barrier or a small cross-section here doesn't show that the real capture is slow."}, "known_error": "A random sample, of 69 levels of 25 defects, was repeated in HSE06 in a cell about twice as large, at one k-point. In gaps over 2 eV the levels moved by 0.3% of the gap on average, the relaxation energies by 1.5% of their mean and the barriers by 5% of theirs. In narrower gaps those were 1.3%, 7% and 27%, the last mostly in a few cases. Cross-sections typically moved under twofold, but at worst by over 10⁵ (in Ge). By the later, fuller set of those repeats, about one in nine distances between the minima, and one in seven Huang–Rhys factors, moved by 10% or more. Searching 26 crossings in all coordinates changed their barriers by about 20% of their mean, and lowered 5 by over 0.1 eV. In a small cell, VASP's HSE06 repeated 172 sums of the two relaxation energies to 0.3% of their mean in the wider gaps, and to 0.5% in the narrower. In one more it ended in another electronic state, and was 55% higher. A barrier that rests on an extended curve is rough. Searching 61 defects again, with three times the random moves, found a lower state at 7 of their 183 stable charges (4%).", "definitions": "Q is the mass-weighted distance along the straight line from the higher charge's minimum (x = 0) to the lower's (x = 1). A charge's relaxation energy is its energy at the other's structure above its own minimum. Its phonon energy is from the cell's curvature along Q about that minimum, and its Huang–Rhys factor counts the phonons in its relaxation. A barrier on the curves is the least classical energy at which the two states meet, with the carrier at its band's edge. Tunnelling or a crossing off the line can make a real activation energy far lower, and a repulsive centre's field adds to it. Marcus's is (released − λ)²/4λ, for the mean relaxation energy λ, where the two are within twofold. A capture is inverted if it releases more than the final charge's relaxation energy. Light's energies are vertical ones, between the level and that band's edge. They're given where they lie in the gap and both charges keep the carrier on the defect, and don't show that it glows. A width is at half height, for a Gaussian. It takes one vibration along the line for all those in the cell, and so is narrower than they would give wherever soft and stiff ones both take part. A cross-section is for direct capture by many phonons alone, into one final structure, and is the coefficient over √(3kT/m), with the density-of-states mass. It leaves out capture through excited or hydrogen-like states, other vibrations, Auger capture and light, so a real one can be far larger. The carrier is taken to be in its band, though many oxides trap holes by themselves. A host's atom between the sites, with an empty site beside it, has sometimes just swung aside by about 1 Å, with its bonds whole. A small v is a vacancy.", "notes_with_values_in_HSE06_unless_they_name_another_method": ["In this host HSE06 traps a hole with no defect, about 0.11 eV from its band's edge. So a defect binds one only by as much as its level is deeper than that.", "Some of these results are doubtful; see the notes after them."], "band_gap_eV": {"HSE06": 5.72, "DD-r²SCAN": 6.58, "HISS": 6.58, "r²SCAN": 4.59}, "level_above_valence_band_eV": {"HSE06": 5.18, "DD-r²SCAN": 5.69, "HISS": 5.94, "r²SCAN": 4.32}, "distance_between_the_minima_u½Å": {"HSE06": 3.21, "DD-r²SCAN": 3.3, "HISS": 3.44, "r²SCAN": 3.03}, "longest_move_of_an_atom_Å": {"HSE06": 0.21, "DD-r²SCAN": 0.21, "HISS": 0.21, "r²SCAN": 0.21}, "part_of_each_relaxation_energy_from_ions_beyond_the_cell_eV": 0.28, "states": [{"charge": 0, "net_spin_μB": 0, "structure_in_HSE06": "One In lies on a 7-fold site of Hf, with 7 O at 2.16 to 2.34 Å and 1 Cu at 2.64 Å. Those two atoms are 2.64 Å apart.", "relaxation_energy_eV": {"HSE06": 1.28, "DD-r²SCAN": 1.36, "HISS": 1.4, "r²SCAN": 1.21}, "phonon_energy_meV": {"HSE06": 29, "DD-r²SCAN": 30, "HISS": 29, "r²SCAN": 31}, "Huang_Rhys_factor": {"HSE06": 37.0, "DD-r²SCAN": 40.0, "HISS": 42.0, "r²SCAN": 33.0}}, {"charge": -1, "net_spin_μB": 1, "structure_in_HSE06": "One Cu lies between the sites, with 4 O at 1.95 to 2.42 Å, 1 In at 2.58 Å and 3 Hf at 2.58 to 2.76 Å. One In lies on a 7-fold site of Hf, with 7 O at 2.15 to 2.34 Å and 1 Cu at 2.58 Å. Those two atoms are 2.58 Å apart.", "relaxation_is_a_rough_one_from_an_extended_curve_in": "HSE06, DD-r²SCAN, HISS and r²SCAN", "relaxation_energy_eV": {"HSE06": 1.01, "DD-r²SCAN": 1.11, "HISS": 1.16, "r²SCAN": 0.98}, "phonon_energy_meV": {"HSE06": 27, "DD-r²SCAN": 28, "HISS": 27, "r²SCAN": 27}, "Huang_Rhys_factor": {"HSE06": 30.0, "DD-r²SCAN": 33.0, "HISS": 35.0, "r²SCAN": 30.0}}], "electron_capture": {"reaction": "In_Hf–Cu_i(0) + e⁻ → In_Hf–Cu_i(-1)", "centre": "neutral", "energy_released_eV": {"HSE06": 0.54, "DD-r²SCAN": 0.89, "HISS": 0.63, "r²SCAN": 0.27}, "barrier_rests_on_an_extended_curve_in": "HSE06, DD-r²SCAN, HISS and r²SCAN", "barrier_on_the_curves_eV": {"HSE06": 0.07, "DD-r²SCAN": 0.01, "HISS": 0.07}, "Marcus's_barrier_eV": {"HSE06": 0.08, "DD-r²SCAN": 0.02, "HISS": 0.08, "r²SCAN": 0.16}, "absorbed_light_that_frees_the_carrier_eV": {"HSE06": 1.82, "DD-r²SCAN": 2.24, "HISS": 2.04, "r²SCAN": 1.48}, "doubts_on_the_cross_section": "A value over 2.7e-14 cm² passes what s-wave scattering allows at 300 K, so it only shows that the capture is very fast.", "direct_multiphonon_cross_section_at_300_K_cm²": {"HSE06": 5.6e-15, "DD-r²SCAN": 4.5e-14, "HISS": 5.2e-15, "r²SCAN": 2.5e-16}, "its_range_among_the_hybrids_in_decades": 0.9, "in_HSE06": {"coupling_eV_per_u½Å": 0.05, "coupling_taken_at": "In_Hf–Cu_i(-1)", "Sommerfeld_factor_at_300_K": 1.0, "coefficient_at_300_K_cm³_per_s": 5.2e-08, "cross_section_cm²": {"150 K": 3.8e-15, "450 K": 6.9e-15}, "its_activation_energy_near_300_K_eV": 0.02}}, "hole_capture": {"reaction": "In_Hf–Cu_i(-1) + h⁺ → In_Hf–Cu_i(0)", "centre": "attractive", "energy_released_eV": {"HSE06": 5.18, "DD-r²SCAN": 5.69, "HISS": 5.94, "r²SCAN": 4.32}, "barrier_on_the_curves_eV": {"HSE06": "over 2.5", "DD-r²SCAN": "over 2.5", "HISS": "over 2.5"}, "Marcus's_barrier_eV": {"HSE06": "over 2.5", "DD-r²SCAN": "over 2.5", "HISS": "over 2.5", "r²SCAN": 2.37}, "emitted_light_eV": {"HSE06": 3.9, "DD-r²SCAN": 4.34, "HISS": 4.54, "r²SCAN": 3.11}, "its_width_at_0_K_eV": {"HSE06": 0.54, "DD-r²SCAN": 0.55, "HISS": 0.55, "r²SCAN": 0.53}, "doubts_on_the_cross_section": "In HSE06 the capture releases over three times its relaxation energy, where one vibration gives far too little, and other routes usually take over. The coupling along the line is very weak, as it is where symmetry forbids it, so other vibrations, or a band just past the edge, may carry the capture. An attractive centre often captures much faster through its hydrogen-like states.", "direct_multiphonon_cross_section_at_300_K_cm²": {"HSE06": "under 1e-24", "DD-r²SCAN": "under 1e-24", "HISS": "under 1e-24", "r²SCAN": "under 1e-24"}, "in_HSE06": {"coupling_eV_per_u½Å": 0.0029, "coupling_taken_at": "In_Hf–Cu_i(-1)", "Sommerfeld_factor_at_300_K": 15.0}}, "agreement_between_methods": {"the_level_lies": {"in the gap's upper half": "HSE06, DD-r²SCAN, HISS and r²SCAN"}, "the_lower_barrier_on_the_curves_is": {"the electron's": "HSE06, DD-r²SCAN, HISS and r²SCAN"}, "the_electron's_capture_is": {"not inverted": "HSE06, DD-r²SCAN, HISS and r²SCAN"}, "the_hole's_capture_is": {"inverted": "HSE06, DD-r²SCAN, HISS and r²SCAN"}, "range_of_λ_among_the_hybrids_as_percent_of_its_mean": 11}, "atoms_in_HSE06": {"orbital_that_takes_the_carrier": "By Löwdin's projections at x = 0.5 and one k-point, which can make like atoms differ, it has 24% on Hf1 (mostly d), 15% on Cu1 (mostly s), 13% on Hf2 (mostly d), 8% on Hf3 (mostly d) and 5% on O1 (mostly p), and 5% on the half of the atoms that is furthest from the defect.", "bonds_and_near_distances_that_change_most_Å_from_0_to_-1": ["O3–Cu1 2.029 → 2.279", "O9–Cu1 2.453 → 2.655", "Hf2–Cu1 2.846 → 2.689", "O3–Hf4 2.199 → 2.089", "O10–Cu1 2.513 → 2.421", "Hf5–O12 2.197 → 2.117"], "columns": "atom | place at x = 0, in Å from the defect's middle | move to x = 1, in Å | moments at x = 0 and 1, in μB | Bader charges likewise", "nearest_atoms": ["Cu1 | 1.21 0.07 -0.51 | -0.02 -0.07 0.16 | 0.00 0.21 | 0.63 0.30", "In1 | -1.21 -0.07 0.51 | -0.01 -0.01 0.00 | 0.00 0.00 | 2.02 2.01", "O1 | 0.62 -1.23 0.78 | -0.11 -0.12 0.12 | 0.00 0.07 | -1.31 -1.31", "O2 | 0.04 1.63 -0.23 | 0.03 -0.04 -0.02 | 0.00 0.00 | -1.33 -1.33", "O3 | 2.88 0.98 -1.22 | 0.11 0.11 -0.03 | 0.00 0.07 | -1.39 -1.40", "O4 | -2.73 1.13 1.47 | 0.00 0.00 0.00 | 0.00 0.00 | -1.39 -1.39", "O5 | -1.76 -1.52 -1.00 | 0.01 -0.01 -0.01 | 0.00 0.00 | -1.38 -1.38", "O6 | -0.33 0.63 2.39 | 0.00 0.01 -0.01 | 0.00 0.00 | -1.34 -1.35", "O7 | -2.23 -1.63 1.67 | -0.02 -0.01 0.01 | 0.00 0.00 | -1.38 -1.39", "O8 | -2.25 1.06 -1.25 | 0.00 0.00 0.00 | 0.00 0.00 | -1.39 -1.40", "O9 | 1.10 -1.95 -1.91 | 0.04 -0.14 -0.10 | 0.00 0.04 | -1.36 -1.36", "O10 | 2.47 1.12 1.39 | -0.02 -0.01 -0.01 | 0.00 0.01 | -1.42 -1.42", "O11 | 0.57 0.62 -2.89 | -0.02 0.01 -0.01 | 0.00 0.01 | -1.37 -1.37", "Hf1 | 2.33 -0.50 -2.75 | -0.03 0.03 0.10 | 0.00 0.20 | 2.71 2.61", "O12 | 3.44 -1.53 -1.02 | 0.11 -0.03 -0.03 | 0.00 0.05 | -1.41 -1.42", "Hf2 | 1.86 -2.66 -0.02 | -0.01 0.07 -0.04 | 0.00 0.12 | 2.75 2.66", "Hf3 | 4.06 -0.04 0.43 | -0.03 0.00 -0.03 | 0.00 0.07 | 2.76 2.72", "Hf4 | 4.49 2.13 -2.19 | 0.03 0.01 -0.02 | 0.00 0.02 | 2.77 2.76", "Hf5 | 4.49 -3.06 -2.19 | -0.01 0.01 -0.02 | 0.00 0.02 | 2.77 2.76"]}, "curves_in_HSE06": {"columns": "x | Q in u½Å | the cell's energy in eV above its own minimum, of In_Hf–Cu_i(0) | of In_Hf–Cu_i(-1). Brackets mark a point that the curve leaves out, as one charge's electrons are changing their state there or before it, and a dash one that wasn't obtained.", "points": ["-1.46 | -4.69 | 2.626 | –", "-1.10 | -3.53 | 1.419 | –", "-0.74 | -2.37 | 0.614 | (1.247)", "-0.37 | -1.18 | 0.148 | (0.791)", "0.00 | 0.00 | 0.000 | (0.612)", "0.25 | 0.80 | 0.065 | 0.432", "0.50 | 1.61 | 0.255 | 0.211", "0.75 | 2.41 | 0.566 | 0.056", "1.00 | 3.21 | 0.995 | 0.000", "1.40 | 4.50 | 1.925 | 0.156", "1.78 | 5.73 | 3.071 | 0.610", "2.17 | 6.98 | 4.515 | 1.406", "2.58 | 8.30 | 6.305 | 2.604"]}, "host_crystal": {"primitive_cell_Å": ["5.1136 0.0000 -0.0068", "0.0000 5.1816 0.0000", "-0.8647 0.0000 5.2237"], "supercell_matrix": [[-1, 2, -1], [1, 2, 1], [2, -1, -1]], "nearest_image_Å": 12.4, "means_over_directions_in_r²SCAN": {"optical_permittivity": 4.55, "static_permittivity": 17.6, "mean_longitudinal_optical_phonon_meV": 83}, "masses_of_one_band_and_valley_in_HSE06": {"electron": {"density_of_states": 1.6, "harmonic_mean": 1.3}, "hole": {"density_of_states": 3.1, "harmonic_mean": 2.7}}}, "notes_on_the_results": {"notes_with_values_in_HSE06_unless_they_name_another_method": ["This In_Hf–Cu_i(0) lies 0.09 eV above the lowest that was found at that charge, and so is metastable. The level between the two charges' lowest states is at 5.27 eV from the valence band's edge.", "In_Hf–Cu_i(-1) is never the lowest charge (a negative U), by at least 0.25 eV: 0 and -2 are equal at 5.02 eV from the valence band's edge."]}, "run_times": ["HSE06 relaxation and search for lower electronic states in our DFT code, 4 runs (145 atoms): 31 to 70 s each on one H100.", "HSE06 in our DFT code: both charges' relaxations, the points of both curves, and the searches for lower electronic states (145 atoms): 250 s on one H100.", "HSE06 relaxation of the perfect supercell, and band edges in the primitive cell, in our DFT code (144 atoms): 19 s on one H200.", "HSE06 electron–phonon couplings with the band edges in our DFT code (145 atoms): 119 s on one H100.", "DD-r²SCAN in our DFT code: both charges' relaxations, the points of both curves, and the searches for lower electronic states (145 atoms): 288 s on one H100.", "DD-r²SCAN relaxation of the perfect supercell, and band edges in the primitive cell, in our DFT code (144 atoms): 17 s on one H200.", "HISS in our DFT code: both charges' relaxations, the points of both curves, and the searches for lower electronic states (145 atoms): 297 s on one H100.", "HISS relaxation of the perfect supercell, and band edges in the primitive cell, in our DFT code (144 atoms): 49 s on one H200.", "r²SCAN in our DFT code: both charges' relaxations, the points of both curves, and the searches for lower electronic states (145 atoms): 1,806 s on 32 vCPUs (AMD EPYC 9755).", "r²SCAN relaxation of the perfect supercell, and band edges in the primitive cell, in our DFT code (144 atoms): 20 s on 32 vCPUs (AMD EPYC)."]}